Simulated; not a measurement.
{"formula": "Pb2CdTeO6", "space_group": "C2/c", "property": "relaxed structure and formation energy", "method": {"name": "r²SCAN", "program": "dft", "known_error": "On oxides and halides in our tests, it missed measured formation enthalpies by 0.07 eV per atom and volumes by 1% on average. Its competing phases and elements may have used any of our builds. Put on one zero, their energies agreed within 0.13 meV per atom in nine of ten, but about one magnetic run in fifty ended in another state."}, "notes": ["A learned potential took the relaxation's first steps, and DFT finished it. No distortion of lower symmetry was looked for, except any that an order of spins or orbitals brings, so the crystal may be unstable against one.", "The values with spin–orbit coupling rest on a further run, with no atom moved. All the others leave it out. In our tests on four compounds of Pb, formation energies lay 0.12 eV per atom below measured enthalpies on average without the coupling, and 0.03 below with it.", "The hull is built from a list of measured and predicted phases of these elements, in the same method. Most of those were relaxed by a learned potential and then loosely by DFT, which in a few left the potential's cell as it was.", "Without spin–orbit coupling, which lowers free atoms of Tl, Pb, Bi and Po, the cohesive energy is too high.", "A label such as O1 counts that element's sites, in the structure's order.", "The formation energy is relative to fcc Pb, hcp Cd, trigonal Te and O₂ molecules.", "Our list of phases has no other structure of this formula, so none was compared.", "The gap of an oxide of Zn, Cd, In or tetravalent Sn in r²SCAN is often half the real one."], "structure": {"cell": {"a": 10.112, "b": 5.728, "c": 10.21, "beta": 107.28}, "sites": [["Pb", "8f", 0.1294, 0.2304, 0.6219], ["Cd", "4e", 0, 0.2552, 0.25], ["Te", "4c", 0.25, 0.25, 0], ["O", "8f", 0.0992, 0.1992, 0.0785], ["O", "8f", 0.1553, 0.05, 0.8493], ["O", "8f", 0.1642, 0.4733, 0.3998]], "relaxed_in": "r²SCAN", "before_relaxation": {"source": "a calculated one from the Open Quantum Materials Database", "space_group": "C2/c", "cell": {"a": 10.101, "b": 5.72, "c": 10.224, "beta": 107.07}, "sites": [["Pb", "8f", 0.1281, 0.237, 0.6218], ["Cd", "4e", 0, 0.2568, 0.25], ["Te", "4c", 0.25, 0.25, 0], ["O", "8f", 0.0962, 0.1996, 0.0768], ["O", "8f", 0.156, 0.0498, 0.8472], ["O", "8f", 0.165, 0.4697, 0.4002]]}}, "values": {"formation_energy_eV_per_atom": -1.275, "energy_above_hull_meV_per_atom": 5, "cohesive_energy_eV_per_atom": 3.88, "band_gap_eV": 2.47, "gap_is_direct": false, "least_direct_gap_eV": 2.94, "density_g_per_cm3": 8.83, "volume_Å3_per_atom": 14.12, "magnetic_order": "none", "formation_energy_with_spin_orbit_eV_per_atom": -1.202, "band_gap_with_spin_orbit_eV": 2.45, "least_direct_gap_with_spin_orbit_eV": 2.92, "dimensions_of_bonding": 3, "is_polar": false, "nearest_neighbours_Å": {"Te–O": 1.93, "Cd–O": 2.27, "Pb–O": 2.46}, "neighbours": {"Pb": "6 O at 2.46 to 2.79 Å [2 more O at 3.15 to 3.23 Å]", "Cd": "6 O (2 at 2.27, 2 at 2.28 and 2 at 2.37 Å) [CdO₆ octahedron, angles 81 to 113°]", "Te": "6 O (2 at 1.93 and 4 at 1.94 Å) [TeO₆ octahedron, angles 87 to 93°]", "O1": "1 Te at 1.94 Å, 1 Cd at 2.28 Å and 2 Pb at 2.50 and 2.60 Å", "O2": "1 Te at 1.93 Å, 1 Cd at 2.37 Å and 2 Pb at 2.48 and 2.79 Å", "O3": "1 Te at 1.94 Å, 1 Cd at 2.27 Å and 2 Pb at 2.46 and 2.77 Å"}, "shortest_distances_of_other_pairs_Å": {"Pb–Cd": 3.49, "Pb–Pb": 3.98}, "lowest_mixture_of_other_formulas": [{"formula": "Pb2TeO5", "space_group": "C2/c", "share_of_atoms": 0.356, "formation_energy_eV_per_atom": -1.255, "structure_is_from": "the Materials Project"}, {"formula": "Cd3TeO6", "space_group": "R-3", "share_of_atoms": 0.333, "formation_energy_eV_per_atom": -1.315, "structure_is_from": "OQMD"}, {"formula": "Pb5TeO8", "space_group": "P2_1/c", "share_of_atoms": 0.311, "formation_energy_eV_per_atom": -1.269, "structure_is_from": "the Materials Project"}], "energy_above_that_mixture_meV_per_atom": 5}, "measured": ["Measured on CdPb2TeO6 (monoclinic): density 8.932 g/cm³ (calculated from X-ray cell)."], "notes_on_the_results": {"notes": ["Through its 6 O, Pb shares edges with 2 Pb, 3 Cd and 2 Te, and corners with 2 Pb (Pb–O–Pb 103°) and 2 Te. Through its 6 O, Cd shares edges with 6 Pb, and corners with 6 Te. Through its 6 O, Te shares edges with 4 Pb, and corners with 4 Pb and 6 Cd.", "The relaxed crystal is itself among the listed phases, one from OQMD.", "No moments survive from a start with parallel spins.", "The band gap is indirect, from the zone-boundary point k = (0.5, 0.5, −0.5) to Γ. The least direct gap lies at a point near k = (0.2, 0, 0.11). Here k is in the reciprocal axes of the conventional cell."]}, "run_times": {"relaxation_and_ground_state": ["r²SCAN single point, 2 runs (20 atoms): 9 s (24 k-points) and 23 s (32 k-points, spin-polarised) on 4 vCPUs (AMD EPYC).", "r²SCAN single point (20 atoms, 147 k-points): 11 s on 16 vCPUs (AMD EPYC).", "r²SCAN relaxation (20 atoms, 32 k-points, 7 steps): 14 s on 16 vCPUs (AMD EPYC).", "r²SCAN single point with band energies, 2 runs (20 atoms, 32 k-points): 11 s (bands at 39 k-points) and 15 s (bands at 87 k-points) on 16 vCPUs (AMD EPYC).", "r²SCAN single point with band energies (20 atoms, 32 k-points, bands at 26 k-points): 18 s on 4 vCPUs (AMD EPYC).", "r²SCAN+SOC single point with band energies (20 atoms, 24 k-points, bands at 12 k-points): 18 s on 16 vCPUs (AMD EPYC).", "Together these used 22 vCPU-minutes."]}}